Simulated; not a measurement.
{"formula": "Rb2NaRhF6", "space_group": "Fm-3m", "property": "infrared spectrum", "method": {"name": "r²SCAN, from the harmonic vibrations at Γ and the Born charges", "program": "dft", "known_error": "In our tests of r²SCAN on 200 measured infrared and Raman lines of 41 crystals, half of the frequencies were within 1.6% and nine in ten within 7%, soft ones worst, but no intensity was compared with a measurement."}, "notes": ["By symmetry, the optical modes are A1g + Eg + 2T2g, seen in Raman spectra alone; 4T1u, seen in infrared spectra alone; and T1g + T2u, seen in neither.", "Only a few kinds of bond are examined in naming a mode's motion, so it may also stretch others.", "The lines are at their harmonic, transverse frequencies. Stability away from Γ wasn't calculated. Intensities are areas, averaged over directions and for a mole of the formula as it's written. A relative one has the largest as 100, and is null where symmetry forbids the line. Only the main shares of the kinetic energy are given.", "The remaining notes are on the crystal's structure and ground state.", "In our tests on compounds of Rh, Ir, Pd, Pt or Au with oxygen or a halogen, the gap in r²SCAN was typically 30 to 50% narrower than HSE06's, which may itself be too wide."], "values": {"infrared_active_lines": 4, "strongest_line_cm-1": 513, "its_intensity_km_per_mol": 1089, "total_intensity_km_per_mol": 1615, "highest_polar_longitudinal_frequency_cm-1": 566, "lines": [{"frequency_cm-1": 85, "symmetry": "T1g", "relative_intensity": null, "raman_active": false, "kinetic_energy": "F 100%", "motion": "turns RhF₆ groups"}, {"frequency_cm-1": 89, "symmetry": "T2g", "relative_intensity": null, "raman_active": true, "kinetic_energy": "Rb 100%"}, {"frequency_cm-1": 100, "symmetry": "T1u", "relative_intensity": 17, "raman_active": false, "kinetic_energy": "Rb 58%, Rh 21%, F 19%"}, {"frequency_cm-1": 209, "symmetry": "T2g", "relative_intensity": null, "raman_active": true, "kinetic_energy": "F 100%", "motion": "bends RhF₆ groups"}, {"frequency_cm-1": 218, "symmetry": "T2u", "relative_intensity": null, "raman_active": false, "kinetic_energy": "F 100%", "motion": "bends RhF₆ groups"}, {"frequency_cm-1": 222, "symmetry": "T1u", "relative_intensity": 31, "raman_active": false, "kinetic_energy": "Na 78%, F 22%"}, {"frequency_cm-1": 271, "symmetry": "T1u", "relative_intensity": 0, "raman_active": false, "kinetic_energy": "F 62%, Rh 24%", "motion": "bends RhF₆ groups"}, {"frequency_cm-1": 495, "symmetry": "Eg", "relative_intensity": null, "raman_active": true, "kinetic_energy": "F 100%", "motion": "stretches Rh–F antisymmetrically"}, {"frequency_cm-1": 513, "symmetry": "T1u", "relative_intensity": 100, "raman_active": false, "kinetic_energy": "F 70%, Rh 30%", "motion": "stretches Rh–F antisymmetrically"}, {"frequency_cm-1": 547, "symmetry": "A1g", "relative_intensity": null, "raman_active": true, "kinetic_energy": "F 100%", "motion": "stretches Rh–F symmetrically"}]}, "structure": {"cell": {"a": 8.467}, "sites": [["Rb", "8c", 0.25, 0.25, 0.25], ["Na", "4a", 0, 0, 0], ["Rh", "4b", 0.5, 0.5, 0.5], ["F", "24e", 0.2653, 0, 0]], "relaxed_in": "r²SCAN", "starting_structure": "a measured one from the Crystallography Open Database"}, "ground_state": {"method": "r²SCAN", "program": "dft", "energy_above_hull_meV_per_atom": 0, "magnetic_order": "none"}, "notes_on_the_results": {"notes": ["The Born charges, as means over directions and each element's atoms, are 1.24 for Rb, 1.27 for Na, 2.38 for Rh and −1.02 for F. A line's dipole needn't follow from the mean Born charges, since their principal values run from −1.65 to −0.71 for F. A flat surface's strongest phonon polariton, at which the permittivity is −1, lies at 550 cm⁻¹."]}, "run_times": {"this_property": ["r²SCAN DFPT Γ-point phonons, permittivity and Born charges with their ground state (10 atoms, 5×5×5 k-mesh, further k-points of its own for the field's response): 17 s on 16 vCPUs (AMD EPYC)."]}}